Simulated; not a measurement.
{"formula": "Na2SbBr5", "space_group": "C2", "property": "relaxed structure and formation energy", "method": {"name": "r²SCAN+rVV10", "program": "dft"}, "notes": ["A learned potential took the relaxation's first steps, and DFT finished it. No distortion of lower symmetry was looked for, except any that an order of spins or orbitals brings, so the crystal may be unstable against one.", "The values with spin–orbit coupling rest on a further run, with no atom moved. All the others leave it out.", "The hull is built from a list of measured and predicted phases of these elements, in the same method. Most of those were relaxed by a learned potential and then loosely by DFT, which in a few left the potential's cell as it was.", "A label such as Br1 counts that element's sites, in the structure's order.", "The formation energy is relative to bcc Na, rhombohedral Sb and solid Br₂.", "Our list of phases has no other structure of this formula, so none was compared.", "The gap of a halide in r²SCAN+rVV10 is typically 25 to 35% too narrow, by our tests."], "values": {"formation_energy_eV_per_atom": -1.182, "energy_above_hull_meV_per_atom": 50, "cohesive_energy_eV_per_atom": 2.74, "band_gap_eV": 1.57, "gap_is_direct": false, "least_direct_gap_eV": 1.63, "density_g_per_cm3": 3.78, "volume_Å3_per_atom": 31.19, "magnetic_order": "none", "formation_energy_with_spin_orbit_eV_per_atom": -1.175, "band_gap_with_spin_orbit_eV": 1.52, "least_direct_gap_with_spin_orbit_eV": 1.58, "dimensions_of_bonding": 3, "is_polar": true, "nearest_neighbours_Å": {"Sb–Br": 2.65, "Na–Br": 2.87}, "neighbours": {"Na": "6 Br at 2.87 to 3.05 Å [NaBr₆ octahedron, angles 80 to 95°]", "Sb": "6 Br (5 at 2.65 to 2.81 and 1 at 3.22 Å)", "Br1": "2 Sb at 2.65 and 3.22 Å and 2 Na at 3.05 Å", "Br2": "1 Sb at 2.76 Å and 2 Na at 2.87 and 2.90 Å", "Br3": "1 Sb at 2.81 Å and 3 Na (1 at 2.94 and 2 at 2.95 Å)"}, "shortest_distances_of_other_pairs_Å": {"Na–Na": 3.94}, "lowest_mixture_of_other_formulas": [{"formula": "NaBr", "space_group": "Fm-3m", "share_of_atoms": 0.5, "formation_energy_eV_per_atom": -1.8, "structure_is_from": "the Materials Project"}, {"formula": "SbBr3", "space_group": "Pnma", "share_of_atoms": 0.5, "formation_energy_eV_per_atom": -0.663, "structure_is_from": "the Materials Project"}], "energy_above_that_mixture_meV_per_atom": 50}, "structure": {"cell": {"a": 13.133, "b": 5.863, "c": 9.066, "beta": 134.36}, "sites": [["Na", "4c", 0.1904, 0, 0.7846], ["Sb", "2a", 0, 0.0008, 0], ["Br", "2a", 0, 0.4519, 0], ["Br", "4c", 0.0921, 0.9968, 0.3819], ["Br", "4c", 0.2161, 0.5007, 0.8101]], "relaxed_in": "r²SCAN+rVV10", "before_relaxation": {"source": "a calculated one from the Alexandria database", "space_group": "C2", "cell": {"a": 13.813, "b": 5.942, "c": 9.103, "beta": 129.45}, "sites": [["Na", "4c", 0.1953, 0, 0.7763], ["Sb", "2a", 0, 0.0078, 0], ["Br", "2a", 0, 0.4561, 0], ["Br", "4c", 0.062, 0.9946, 0.3568], ["Br", "4c", 0.2441, 0.5008, 0.8346]]}}, "notes_on_the_results": {"notes": ["Through its 6 Br, Na shares edges with 3 Na and 3 Sb, and corners with 3 Na (Na–Br–Na 169 to 171°) and 1 Sb. Through its 6 Br, Sb shares edges with 6 Na, and corners with 2 Na and 2 Sb (Sb–Br–Sb 180°).", "No moments survive from a start with parallel spins.", "The band gap is indirect, from a point near k = (0.01, 0.49, −0.5) to a point near k = (0.02, 0.5, 0). The least direct gap lies at a point near k = (0, 0.5, 0.5). Here k is in the reciprocal axes of the conventional cell."], "on_the_method": {"known_error": "On compounds with a large volume per atom in our tests, it missed measured formation enthalpies by 0.06 eV per atom and volumes by 1.7% on average. Its competing phases and elements may have used any of our builds. Put on one zero, their energies agreed within 0.13 meV per atom in nine of ten, but about one magnetic run in fifty ended in another state."}}, "run_times": {"relaxation_and_ground_state": ["The learned potential PET-MAD, first guess at the structure, which DFT may not use (8 atoms): 14 s on 4 vCPUs (AMD EPYC).", "r²SCAN+rVV10 single point, 3 runs (8 atoms): from 15 s (36 k-points) to 33 s (36 k-points, spin-polarised) on 4 vCPUs (Intel Xeon), summing to 78 s.", "r²SCAN+rVV10 relaxation (8 atoms, 36 k-points, 10 steps): 38 s on 4 vCPUs (Intel Xeon).", "r²SCAN+rVV10 relaxation (8 atoms, 45 k-points, 5 steps): 5 s on 16 vCPUs (AMD EPYC).", "r²SCAN+rVV10 single point with band energies, 2 runs (8 atoms, 45 k-points): 7 s (bands at 75 k-points) and 13 s (bands at 108 k-points) on 16 vCPUs (Intel Xeon).", "r²SCAN+rVV10 single point with band energies, 2 runs (8 atoms, 45 k-points): 24 s (bands at 44 k-points) and 25 s (bands at 30 k-points) on 4 vCPUs (Intel Xeon).", "r²SCAN+rVV10+SOC single point with band energies (8 atoms, 36 k-points, bands at 13 k-points): 13 s on 16 vCPUs (Intel Xeon).", "Together these used 22 vCPU-minutes."]}}